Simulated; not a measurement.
{"formula": "BaMn2FeSi2O9", "space_group": "C2", "property": "band gap and magnetic moments under pressure", "method": {"name": "r²SCAN+U (U = 1.7 eV on Mn and 2.5 eV on Fe), from cells of slightly less and more volume with the shape and atoms relaxed, at 0 K", "program": "dft", "known_error": "In our tests of r²SCAN on nine mostly stiff crystals without moments, the gap's dE/d ln V was on average 1.0 eV from the measured one and its dE/dP 7 meV per GPa, though a soft crystal's error per GPa can be many times that, and those tests say nothing of a magnet's slopes."}, "notes": ["The remaining notes are on the crystal's structure and ground state.", "In our tests on oxides, the gap in r²SCAN with a U missed measured ones by 0.5 eV on average, and was about as often too wide as too narrow.", "r²SCAN+U can choose the wrong magnetic order, or give one to a crystal that really has none.", "With a U, an order of the d orbitals can distort a crystal far more than it really does."], "values": {"gap_slope_with_pressure_meV_per_GPa": -14.1, "gap_slope_with_log_volume_eV": 1.47, "least_direct_gap_slope_with_log_volume_eV": 1.39, "log_moment_slope_with_log_volume": 0.05, "hydrostatic_bulk_modulus_GPa": 105}, "structure": {"cell": {"a": 20.264, "b": 6.947, "c": 5.396, "beta": 96.05}, "sites": [["Ba", "4c", 0.2188, 0, 0.2377], ["Mn", "2a", 0, 0.251, 0], ["Mn", "2a", 0, 0.7813, 0], ["Mn", "2b", 0, 0.0321, 0.5], ["Mn", "2b", 0, 0.5109, 0.5], ["Fe", "4c", 0.1407, 0.4959, 0.2068], ["Si", "4c", 0.134, 0.7786, 0.7036], ["Si", "4c", 0.1392, 0.2313, 0.703], ["O", "4c", 0.042, 0.04, 0.203], ["O", "4c", 0.0483, 0.4794, 0.1793], ["O", "4c", 0.0533, 0.7738, 0.6735], ["O", "4c", 0.0592, 0.2565, 0.671], ["O", "4c", 0.1601, 0.0028, 0.713], ["O", "4c", 0.166, 0.6908, 0.4678], ["O", "4c", 0.1658, 0.6924, 0.9667], ["O", "4c", 0.1731, 0.3122, 0.9665], ["O", "4c", 0.1752, 0.3126, 0.4718]], "relaxed_in": "r²SCAN+U (U = 1.7 eV on Mn and 2.5 eV on Fe)", "starting_structure": "a calculated one from the Alexandria database"}, "ground_state": {"method": "r²SCAN+U", "program": "dft", "energy_above_hull_meV_per_atom": 12, "band_gap_eV": 1.0, "magnetic_order": "ferrimagnetic"}, "notes_on_the_results": {"notes": ["With 2% less and more volume (steps of 0.02 in ln V), and the shape and atoms relaxed, in the same magnetic order, the pressure changes by +2.18 and −2.00 GPa, which is a bulk modulus of 105 GPa. Each 1% of volume changes a by 0.62%, b by 0.19% and c by 0.18%, and the angles too.", "The r²SCAN+U gap changes by −29 meV when squeezed and by +30 meV when stretched, so dE/d ln V is 1.47 eV and dE/dP is −14.1 meV per GPa.", "The least direct gap changes by −27 meV when squeezed and by +28 meV when stretched, so its dE/d ln V is 1.39 eV and its dE/dP is −13.3 meV per GPa.", "The integral of the spin density's size, which is 0.94 μB per atom, changes by −0.10% when squeezed and by +0.09% when stretched, so d ln m/d ln V is 0.05. The net moment doesn't change.", "The remaining notes are on the crystal's structure and ground state.", "The crystal's relaxation began in space group C2/m with 30 atoms in the primitive cell, and didn't keep that symmetry."]}, "run_times": {"this_property": ["r²SCAN+U relaxation in a fixed cell, 9 runs (30 atoms, 120 k-points, spin-polarised): from 78 s (4 steps) to 6.7 min (7 steps) on 16 vCPUs, summing to 27 min.", "r²SCAN+U single point with band energies, 3 runs (30 atoms, 120 k-points, spin-polarised): from 79 s to 1.8 min (both of those: bands at 28 k-points) on 16 vCPUs (Intel Xeon), summing to 4.7 min.", "Together these used 8.4 vCPU-hours."]}}